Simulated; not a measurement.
{"formula": "PrNiIn", "space_group": "P-62m", "property": "Bader charges", "method": {"name": "r²SCAN, with Bader's analysis of the density", "program": "our DFT code", "known_error": "In our tests on ten compounds of lanthanides with 4f in the core, our DFT code's charge on the lanthanide was 0.03 to 0.08 e higher than VASP's, and no other element's differed by more."}, "notes": ["Sites are numbered by element in the order of the structure's list, and are given only where an element's atoms differ by 0.05 e or more.", "A Bader charge is not an oxidation state: in a salt it's usually smaller, and in an alloy it also counts how the atoms share the space.", "Our own script averages the atoms' charges, and gives any maximum of the density on a bond between two like atoms of a non-metal or metalloid to those atoms.", "Electrons between the atoms, as in an electride, count as an atom's unless the density has a maximum there.", "The remaining notes are on the crystal's structure and ground state.", "Pr is calculated as trivalent, with its 4f electrons held in the core, so their moment and levels are left out. Its PAW file is pslibrary's, regenerated with an added f projector that was set by agreement with VASP."], "caution": "The crystal's structure or ground state is in some doubt; see the notes after the results.", "structure": {"cell": {"a": 7.532, "c": 3.99}, "sites": [["Pr", "3f", 0.4154, 0, 0], ["Ni", "1a", 0, 0, 0], ["Ni", "2d", "1/3", "2/3", 0.5], ["In", "3g", 0.7562, 0, 0.5]], "relaxed_in": "r²SCAN", "starting_structure": "a calculated one from the Materials Project"}, "values": {"mean_charges_e": {"Pr": 1.33, "Ni": -0.98, "In": -0.36}, "charges_of_unlike_sites_e": {"Ni1": -0.79, "Ni2": -1.07}, "mean_basin_volumes_Å3": {"Pr": 21.5, "Ni": 19.9, "In": 24.0}}, "ground_state": {"method": "r²SCAN", "program": "our DFT code", "energy_above_hull_meV_per_atom": 7, "magnetic_order_without_4f_moments": "none"}, "notes_on_the_results": {"notes": ["The remaining notes are on the crystal's structure and ground state.", "Learned potentials relaxed some other structures of this formula and put them higher, and DFT didn't calculate them, so one may still be lower."]}, "run_times": {"this_property": ["Our DFT code, r²SCAN single point with Bader charges (9 atoms, 637 k-points): 43 s on 4 vCPUs (AMD EPYC)."]}}